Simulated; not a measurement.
{"title": "Electromigration barriers: the Al adatom on NiAl(110)", "crystal": {"formula": "NiAl", "structure": "CsCl type", "space group": "Pm-3m (221)", "r²SCAN conventional cell's edges in Å, and its angles": [2.864, 2.864, 2.864, 90.0, 90.0, 90.0]}, "face": "An ideal cut, bare and relaxed, with no search for a reconstruction or segregation. It has Al and Ni outermost. Of the 5 densest lattice planes that were compared, this has the lowest r²SCAN surface energy, as the mean of a cut's two sides.", "method": "Plane-wave PAW DFT, in a periodic slab of 80 atoms, 8.2 Å thick, with its lowest layers held, about 15 Å of vacuum and a dipole correction, at the perfect crystal's lattice at 0 K, with no spin–orbit coupling or zero-point energy. The learned potential PET-MAD proposed the starting structures, and gives none of the values. Structures and vibrations are r²SCAN's, without spin, with 0.25 eV of Gaussian smearing and k-points about 0.21 Å⁻¹ apart. Energies are single points on an interpolated mesh that is twice as fine, extrapolated from 0.15 eV of smearing to none, each with a search for lower electronic and magnetic states at 0.32 Å⁻¹. PBEsol and RPBE take those structures, scaled to their own volumes of the crystal. The smooth cutoff's middle is 480 eV in r²SCAN and 360 eV in the others.", "lab_check": "This method missed its lab check. The main method differed from 11 measured barriers of a metal's own adatom, on faces of Al, Cu, Ir, Rh and W, by 22% on average (9 too high), and gave no value for 1 more. Our limit for passing is 20%. Vacancies, formation energies and compounds' faces are unchecked.", "our_tests": "In r²SCAN, on pure metals, larger slabs moved 47 defects' easiest barriers on average by 5% of their mean size (0.29 eV at most, and 8 by over 10%), their formation energies by 10% (0.22 eV, and 22), and 39 activation energies by 4% (0.28 eV, and 7). Denser k-points moved barriers and activation energies by under 1% on average, and δD's prefactor by up to twofold. Compounds' faces weren't tested so. A search can miss a lower form or route. ", "about": "As this defect travels it carries 1 Al atom with it. A migration barrier is the highest saddle of the lowest route found on which the defect advances without end, over the lowest form that has the same atoms, which needn't lie on that route. How much it carries depends on its number too, so the activation energy adds its formation energy, with atoms taken from or given to the bulk. That is an effective energy at 300 °C, with the chemical potentials that the bulk's single defects set at the exact composition. δD is its number per area in equilibrium, with its vibrations' entropy, times its diffusion coefficient and an atom's volume, on a terrace with no steps or thermal expansion. Neither δD nor the activation energy is given where it forms for under 0.15 eV in this slab, since a face with so cheap a defect wouldn't stay as it was cut. Rates are from classical harmonic transition-state theory, with the forms in equilibrium with each other, and are poor for barriers under about 0.15 eV. All methods use r²SCAN's vibrations of all the free atoms, in which any mode under 0.5 THz counts as that, but for a saddle's unstable one. Diffusion is that of a walk on the listed hops. A hop with no prefactor of its own takes that of r²SCAN's limiting one, and a form with no vibrations of its own takes the entropy of r²SCAN's lowest. The walk's count of parallel paths can be threefold off. The temperatures stand for a working chip, an accelerated test and the hottest step in making its wiring, at zero pressure. The current's force isn't calculated here. Lengths are in Å, volumes in Å³, charges in e and moments in μB. Bader charges are rough, and are left out where the program found their basins unstable.", "search": {"about": "The potential tried the extra atom's hops, alone and in exchange with a neighbour. The defect could have at most two further misplaced atoms or empty sites, within about 5 Å, and no deeper than 1.6 Å. It sought no saddle over 7 eV. r²SCAN screened the likely hops by single points, and refined the lowest routes by climbing-image elastic bands.", "on the potential": {"forms": 3, "elastic bands": 7}, "in r²SCAN": {"single points": 5, "relaxations": 1, "elastic bands": 2}}, "supercell": [[5.7275, -8.0999, 0.0], [5.7275, 8.0999, 0.0], [0.0, 0.0, 23.0]], "top layers of the clean face, in r²SCAN": {"Al": {"mean Bader charge": 1.49}, "Ni": {"mean Bader charge": -1.78}}, "forms, with energies over each method's lowest": [{"form": 1, "energy, eV": {"r²SCAN": 0.0, "PBEsol": 0.0, "RPBE": 0.0}, "in r²SCAN": {"parts": [{"part": "Al adatom", "height over the top": 1.76, "straight beneath": "Al, 3.8 down", "neighbours": {"Ni": "2 at 2.34", "Al": "2 at 2.78"}, "Bader charge": 0.82}], "structure": {"elements, in order": "Al16Ni16Al25Ni24", "positions": [[1.4319, 2.025, 6.5], [1.4319, 0.0, 8.525], [4.2956, -2.025, 6.5], [4.2956, -4.05, 8.525], [4.2956, 2.025, 6.5], [4.2956, 0.0, 8.525], [4.2956, 6.075, 6.5], [4.2956, 4.05, 8.525], [7.1594, -2.025, 6.5], [7.1594, -4.05, 8.525], [7.1594, 2.025, 6.5], [7.1594, 0.0, 8.525], [1.4319, -2.025, 6.5], [7.1594, 4.05, 8.525], [4.2956, -6.075, 6.5], [10.0232, 0.0, 8.525], [0.0, 0.0, 6.5], [5.7275, -6.075, 8.525], [2.8638, -4.05, 6.5], [2.8638, -2.025, 8.525], [2.8638, 0.0, 6.5], [2.8638, 2.025, 8.525], [2.8638, 4.05, 6.5], [8.5913, -2.025, 8.525], [5.7275, -4.05, 6.5], [5.7275, -2.025, 8.525], [5.7275, 0.0, 6.5], [5.7275, 2.025, 8.525], [5.7275, 4.05, 6.5], [5.7275, 6.075, 8.525], [8.5913, 0.0, 6.5], [8.5913, 2.025, 8.525], [1.4319, 2.0206, 10.5527], [1.4318, -0.0071, 12.5669], [1.4318, 1.9446, 14.6169], [4.2991, -2.0285, 10.5428], [4.2931, -4.0499, 12.5877], [4.2981, -2.0135, 14.6863], [4.2924, 2.0283, 10.5424], [4.2956, 0.0003, 12.5617], [4.2929, 2.0169, 14.686], [4.2922, 6.0715, 10.5428], [4.2978, 4.0501, 12.5884], [4.2929, 6.0861, 14.6862], [7.1594, -2.0209, 10.553], [7.1595, -4.0498, 12.6205], [7.1593, -1.9408, 14.6192], [7.1594, 2.0311, 10.5466], [7.1593, 0.0076, 12.5668], [7.1592, 2.0306, 14.6709], [1.4318, -2.0312, 10.5469], [7.1593, 4.0503, 12.5939], [1.4317, -2.0277, 14.6714], [4.2988, -6.0716, 10.5423], [10.0231, 0.0002, 12.5616], [4.2979, -6.0834, 14.686], [1.4308, 4.0483, 16.4255], [0.001, -0.0109, 10.5372], [5.7224, -6.0678, 12.56], [-0.0167, -0.0185, 14.4788], [2.8648, -4.0502, 10.5584], [2.8706, -2.0297, 12.5557], [2.87, -4.0485, 14.5081], [2.8628, -0.0108, 10.5373], [2.8689, 2.0321, 12.5599], [2.8801, -0.0186, 14.4788], [2.8539, 4.0496, 10.5689], [8.5961, -2.0322, 12.5614], [2.8827, 4.0522, 14.5971], [5.7376, -4.0503, 10.569], [5.7227, -2.0324, 12.5615], [5.7067, -4.0478, 14.596], [5.7286, 0.0105, 10.537], [5.7209, 2.0303, 12.555], [5.7105, 0.0219, 14.4781], [5.7262, 4.0498, 10.5584], [5.7207, 6.0704, 12.5557], [5.7216, 4.0514, 14.5083], [8.59, 0.0105, 10.5372], [8.5978, 2.03, 12.5551], [8.6083, 0.0219, 14.4781]]}}}], "hops, with energies likewise": [{"hop": 1, "from form": 1, "to form": 1, "moves": ["Al goes 2.86 Å"], "saddle, eV": {"r²SCAN": 0.39, "PBEsol": 0.39, "RPBE": 0.29}, "r²SCAN Vineyard prefactor from form 1, THz": 18.0}, {"hop": 2, "from form": 1, "to form": 1, "moves": ["Al goes 4.05 Å"], "saddle, eV": {"r²SCAN": 0.59, "PBEsol": 0.6, "RPBE": 0.45}, "r²SCAN Vineyard prefactor from form 1, THz": 2.3}], "directions": {"along [001]": {"the hops in one period of r²SCAN's route, each in some orientation and sense": [1], "limiting hop": {"r²SCAN": 1, "PBEsol": 1, "RPBE": 1}, "migration barrier, eV": {"r²SCAN": 0.39, "PBEsol": 0.39, "RPBE": 0.29, "spread": "0.10 eV, or 29% of their mean size"}, "activation energy, with its formation, eV": {"r²SCAN": 1.65, "PBEsol": 1.57, "RPBE": 1.45, "spread": "0.20 eV, or 13% of their mean size"}, "rates": {"r²SCAN unstable mode, i THz": 1.2, "r²SCAN Vineyard prefactor from form 1, in the fixed cell, THz": 18.0, "log10 of the passages over one such saddle each way, per second, over the number of defects in the lowest form": {"100 °C": {"r²SCAN": 7.9, "PBEsol": 8.0, "RPBE": 9.3, "spread": 1.4}, "300 °C": {"r²SCAN": 9.8, "PBEsol": 9.9, "RPBE": 10.7, "spread": 0.9}, "400 °C": {"r²SCAN": 10.3, "PBEsol": 10.4, "RPBE": 11.1, "spread": 0.8}}}, "log10 of the defect's own diffusion coefficient at 300 °C, in cm²/s": {"r²SCAN": -5.3, "PBEsol": -5.2, "RPBE": -4.4}, "log10 of δD, in cm³/s": {"100 °C": {"r²SCAN": -31.2, "PBEsol": -30.0, "RPBE": -28.5, "spread": 2.7}, "300 °C": {"r²SCAN": -23.4, "PBEsol": -22.6, "RPBE": -21.6, "spread": 1.8}, "400 °C": {"r²SCAN": -21.2, "PBEsol": -20.6, "RPBE": -19.7, "spread": 1.5}}, "limiting saddle, in r²SCAN": {"moving atoms": [{"element": "Al", "off the straight line": 0.51, "neighbours": {"Ni": "1 at 2.27", "Al": "2 at 3.07"}, "Bader charge": 0.71}], "structure": {"elements, in order": "Al16Ni16Al25Ni24", "positions": [[1.4319, 2.025, 6.5], [1.4319, 0.0, 8.525], [4.2956, -2.025, 6.5], [4.2956, -4.05, 8.525], [4.2956, 2.025, 6.5], [4.2956, 0.0, 8.525], [4.2956, 6.075, 6.5], [4.2956, 4.05, 8.525], [7.1594, -2.025, 6.5], [7.1594, -4.05, 8.525], [7.1594, 2.025, 6.5], [7.1594, 0.0, 8.525], [1.4319, -2.025, 6.5], [7.1594, 4.05, 8.525], [4.2956, -6.075, 6.5], [10.0232, 0.0, 8.525], [0.0, 0.0, 6.5], [5.7275, -6.075, 8.525], [2.8638, -4.05, 6.5], [2.8638, -2.025, 8.525], [2.8638, 0.0, 6.5], [2.8638, 2.025, 8.525], [2.8638, 4.05, 6.5], [8.5913, -2.025, 8.525], [5.7275, -4.05, 6.5], [5.7275, -2.025, 8.525], [5.7275, 0.0, 6.5], [5.7275, 2.025, 8.525], [5.7275, 4.05, 6.5], [5.7275, 6.075, 8.525], [8.5913, 0.0, 6.5], [8.5913, 2.025, 8.525], [1.4281, 2.0215, 10.5399], [1.4337, -0.0096, 12.5747], [1.4378, 1.9963, 14.658], [4.2951, -2.0288, 10.5441], [4.298, -4.0591, 12.5996], [4.2967, -2.0372, 14.6748], [4.2994, 2.0215, 10.5399], [4.2938, -0.0097, 12.5746], [4.2897, 1.9964, 14.6581], [4.2936, 6.0716, 10.5473], [4.3095, 4.0376, 12.5798], [4.3107, 6.0986, 14.6536], [7.1614, -2.0284, 10.5473], [7.1456, -4.0624, 12.5798], [7.1443, -2.0014, 14.6536], [7.1616, 2.0238, 10.5468], [7.1634, -0.0095, 12.5794], [7.154, 2.021, 14.6762], [1.4325, -2.0288, 10.5441], [7.157, 4.0408, 12.5996], [1.4309, -2.0371, 14.6748], [4.2935, -6.0762, 10.5468], [10.0191, -0.0095, 12.5793], [4.301, -6.079, 14.6762], [2.8632, 4.4225, 16.7744], [-0.0044, -0.0031, 10.551], [5.7283, -6.0845, 12.5535], [0.008, -0.0033, 14.494], [2.8638, -4.0508, 10.5625], [2.8638, -2.0373, 12.5538], [2.8637, -4.0596, 14.514], [2.8638, -0.0043, 10.5441], [2.8638, 2.0191, 12.5346], [2.8638, -0.0199, 14.4867], [2.8638, 4.0468, 10.5644], [8.5913, -2.0559, 12.5718], [2.8637, 4.0297, 14.5428], [5.7211, -4.0528, 10.5513], [5.7264, -2.0338, 12.5508], [5.7475, -4.0585, 14.5201], [5.7319, -0.0031, 10.551], [5.7267, 2.0155, 12.5535], [5.7195, -0.0033, 14.494], [5.7339, 4.0472, 10.5513], [5.7287, 6.0662, 12.5508], [5.7076, 4.0415, 14.5201], [8.5913, 0.0039, 10.5419], [8.5913, 2.0161, 12.5593], [8.5913, 0.0034, 14.4978]]}}}, "across [001]": {"the hops in one period of r²SCAN's route, each in some orientation and sense": [2], "limiting hop": {"r²SCAN": 2, "PBEsol": 2, "RPBE": 2}, "migration barrier, eV": {"r²SCAN": 0.59, "PBEsol": 0.6, "RPBE": 0.45, "spread": "0.15 eV, or 27% of their mean size"}, "activation energy, with its formation, eV": {"r²SCAN": 1.85, "PBEsol": 1.78, "RPBE": 1.61, "spread": "0.24 eV, or 14% of their mean size"}, "rates": {"r²SCAN unstable mode, i THz": 0.8, "r²SCAN Vineyard prefactor from form 1, in the fixed cell, THz": 2.3, "log10 of the passages over one such saddle each way, per second, over the number of defects in the lowest form": {"100 °C": {"r²SCAN": 4.5, "PBEsol": 4.3, "RPBE": 6.3, "spread": 2.0}, "300 °C": {"r²SCAN": 7.2, "PBEsol": 7.1, "RPBE": 8.4, "spread": 1.3}, "400 °C": {"r²SCAN": 8.0, "PBEsol": 7.9, "RPBE": 9.0, "spread": 1.1}}}, "log10 of the defect's own diffusion coefficient at 300 °C, in cm²/s": {"r²SCAN": -7.6, "PBEsol": -7.7, "RPBE": -6.4}, "log10 of δD, in cm³/s": {"100 °C": {"r²SCAN": -34.4, "PBEsol": -33.4, "RPBE": -31.2, "spread": 3.2}, "300 °C": {"r²SCAN": -25.7, "PBEsol": -25.1, "RPBE": -23.6, "spread": 2.1}, "400 °C": {"r²SCAN": -23.3, "PBEsol": -22.8, "RPBE": -21.5, "spread": 1.8}}, "limiting saddle, in r²SCAN": {"moving atoms": [{"element": "Al", "off the straight line": 1.43, "neighbours": {"Ni": "1 at 2.54, 1 at 2.68", "Al": "2 at 2.55"}}], "structure": {"elements, in order": "Al16Ni16Al25Ni24", "positions": [[1.4319, 2.025, 6.5], [1.4319, 0.0, 8.525], [4.2956, -2.025, 6.5], [4.2956, -4.05, 8.525], [4.2956, 2.025, 6.5], [4.2956, 0.0, 8.525], [4.2956, 6.075, 6.5], [4.2956, 4.05, 8.525], [7.1594, -2.025, 6.5], [7.1594, -4.05, 8.525], [7.1594, 2.025, 6.5], [7.1594, 0.0, 8.525], [1.4319, -2.025, 6.5], [7.1594, 4.05, 8.525], [4.2956, -6.075, 6.5], [10.0232, 0.0, 8.525], [0.0, 0.0, 6.5], [5.7275, -6.075, 8.525], [2.8638, -4.05, 6.5], [2.8638, -2.025, 8.525], [2.8638, 0.0, 6.5], [2.8638, 2.025, 8.525], [2.8638, 4.05, 6.5], [8.5913, -2.025, 8.525], [5.7275, -4.05, 6.5], [5.7275, -2.025, 8.525], [5.7275, 0.0, 6.5], [5.7275, 2.025, 8.525], [5.7275, 4.05, 6.5], [5.7275, 6.075, 8.525], [8.5913, 0.0, 6.5], [8.5913, 2.025, 8.525], [1.4302, 2.0327, 10.55], [1.4517, 0.0187, 12.5682], [1.4518, 2.077, 14.6801], [4.2829, -2.0249, 10.5146], [4.2763, -4.0637, 12.5649], [4.2348, -2.0217, 14.6666], [4.2973, 2.0327, 10.55], [4.2758, 0.0187, 12.5682], [4.2757, 2.077, 14.6801], [4.292, 6.076, 10.5553], [4.2989, 4.0573, 12.6207], [4.5085, 6.0716, 14.5239], [7.1631, -2.0239, 10.5553], [7.1561, -4.0427, 12.6206], [6.9465, -2.0284, 14.5236], [7.156, 2.0185, 10.5491], [7.1531, -0.0017, 12.6179], [7.18, 1.982, 14.678], [1.4446, -2.0249, 10.5146], [7.1788, 4.0363, 12.5649], [1.4927, -2.0217, 14.6667], [4.299, -6.0815, 10.5491], [10.0294, -0.0018, 12.6179], [4.275, -6.1179, 14.678], [2.8633, 6.1837, 16.4668], [0.0004, 0.0015, 10.5541], [5.7283, -6.0726, 12.5745], [0.0798, 0.0345, 14.5013], [2.8638, -4.0612, 10.5299], [2.8637, -2.0225, 12.5225], [2.8638, -4.0847, 14.4974], [2.8638, 0.0096, 10.5295], [2.8638, 2.0536, 12.5589], [2.8638, 0.0428, 14.5009], [2.8637, 4.0556, 10.5863], [8.5913, -2.0183, 12.6004], [2.8636, 4.2099, 14.6506], [5.73, -4.05, 10.5546], [5.6559, -2.0224, 12.4988], [5.6424, -4.0806, 14.4992], [5.7271, 0.0015, 10.5541], [5.7267, 2.0274, 12.5745], [5.6478, 0.0346, 14.5012], [5.7251, 4.0499, 10.5546], [5.7991, 6.0776, 12.4989], [5.8126, 4.0194, 14.4992], [8.5913, -0.0042, 10.5866], [8.5912, 2.0016, 12.5557], [8.5912, -0.1403, 14.6493]]}}}}, "for reference, copper's adatom on (111), calculated alike": {"migration barrier, eV": {"r²SCAN": 0.05, "PBEsol": 0.05, "RPBE": 0.05}, "activation energy, with its formation, eV": {"r²SCAN": 0.94, "PBEsol": 0.99, "RPBE": 0.75}}, "run_times": ["r²SCAN relaxation of the crystal, and its stresses in each functional, in the DFT code (2 atoms): 17 s on 16 vCPUs (AMD EPYC).", "r²SCAN relaxation of the clean face in the DFT code (10 atoms): 8 s on 16 vCPUs (AMD EPYC).", "r²SCAN relaxation, 2 runs (80 to 81 atoms): 8 to 9 s each on one H200.", "r²SCAN single point, with a search for lower electronic states, in the DFT code, 4 runs (80 to 81 atoms): 19 to 25 s each on one H200.", "PBEsol single point, with a search for lower electronic states, in the DFT code, 4 runs (80 to 81 atoms): 14 to 18 s each on one H200.", "RPBE single point, with a search for lower electronic states, in the DFT code, 4 runs (80 to 81 atoms): 12 to 17 s each on one H200.", "r²SCAN vibrations in the DFT code, 4 runs (80 to 81 atoms): 23 to 206 s each on one H200.", "search for forms and paths on a learned potential (81 atoms): 93 s on 16 vCPUs (Intel Xeon).", "r²SCAN single points on proposed structures in the DFT code (81 atoms): 12 s on one H200.", "r²SCAN climbing-image elastic band in the DFT code, 2 runs (81 atoms): 36 to 37 s each on one H200."]}